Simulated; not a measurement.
{"formula": "TiGeTe6", "space_group": "C2/m", "property": "point defect", "of": {"defect": "O on Te's site", "site": ["Te", "4i", 0.3746, 0, 0.5361]}, "method": {"name": "HSE06 supercell at one k-point, with the atoms held where r²SCAN+rVV10 left them after a search in PBEsol, and corrected for its size", "program": "VASP 6.6.1, with our DFT code for the band gap and the permittivities, and pydefect 0.10.1 for the correction"}, "notes": ["An electron that might trap itself beside it wasn't sought. Only the nearest neighbours are listed, so longer bonds may be left out."], "caution": "Some of these results are doubtful; see the notes after them.", "structure": {"cell": {"a": 14.289, "b": 3.916, "c": 17.631, "beta": 104.96}, "sites": [["Ti", "4i", 0.2357, 0, 0.2598], ["Ge", "4i", 0.2203, 0, 0.4066], ["Te", "4i", 0.0893, 0, 0.1163], ["Te", "4i", 0.1281, 0, 0.6545], ["Te", "4i", 0.1831, 0, 0.8202], ["Te", "4i", 0.3456, 0, 0.9812], ["Te", "4i", 0.3746, 0, 0.5361], ["Te", "4i", 0.4149, 0, 0.7459]], "relaxed_in": "r²SCAN+rVV10", "starting_structure": "a calculated one from the Materials Project"}, "values": {"host_band_gap_eV": 0.56, "stable_charges": [0], "transition_levels": []}, "ground_state": {"method": "r²SCAN+rVV10", "program": "our DFT code", "energy_above_hull_meV_per_atom": 0, "magnetic_order": "none"}, "notes_on_the_results": {"notes": ["Charges from +2 to −2 were calculated, in a supercell of 80 atoms whose images lie 12.1 Å apart. There, at one mean-value k-point, away from Γ, VASP relaxed 18 defect structures with PBEsol, and then, with r²SCAN+rVV10, the best at each charge that the defect held. A relaxation stops, often at its first step in the second functional, once it is predicted to gain under 4 meV more in the first or 8 meV in the second, and that gain is counted. One that runs out of steps may have up to 50 meV left. The size correction (after Kumagai and Oba) uses a static permittivity of 9 to 66 by axis, from our DFT code's perturbation theory with r²SCAN. That functional gives this crystal a direct gap of only 0.53 eV, so the permittivity is a rough one, from a coarse k-mesh that avoids the points of high symmetry. Of three sites it is on the one that is lowest at a charge of 0, by 0.51 and 1.30 eV in PBEsol. Its other charges were started only there, and on another site its levels may differ. Of the six sites that Te has, only three were calculated.", "VASP then ran HSE06 on two of the defect's structures and on the perfect cell, with the atoms held. Those are the states that were stable in r²SCAN or might become so, and the hybrid hasn't tested any other charge. The valence-band top is the perfect cell's highest level, moved by r²SCAN's step from its k-point to the true top, and the gap of 0.6 eV is HSE06's by our DFT code. These values leave out spin–orbit coupling, which narrows the ground state's gap by 0.05 eV.", "The defect is neutral at every Fermi level, with no level found in the gap. No positive state was found to be stable in the gap. No negative state was found to be stable in the gap (though the crossing (0/−2) lies only 0.17 eV inside the conduction band).", "Counting from the valence-band top, the study from r²SCAN+rVV10's energies, in the same gap, has no level in the gap.", "At a charge of 0, it has 3 Ge at 2.01 Å, where Te had 3 Ge at 2.73 Å, and lies 1.1 Å off the site.", "The remaining notes are on the crystal's structure and ground state.", "In r²SCAN+rVV10, a gap as narrow as this crystal's is often half the real one, or less."], "on_the_method": {"known_error": "This sort of defect wasn't checked systematically, but donors' levels deeper than 0.1 eV were 0.3 eV from measured ones on average, and anion vacancies' 0.5 eV."}}, "run_times": {"this_property": ["Our DFT code, r²SCAN single point (16 atoms, 24 k-points): 12 s on 4 vCPUs (AMD EPYC).", "Our DFT code, r²SCAN single point (16 atoms, 90 k-points): 7 s on 16 vCPUs (AMD EPYC).", "Our DFT code, r²SCAN single point with band energies, 4 runs (16 atoms, 60 k-points): from 11 s (bands at 11 k-points) to 37 s (bands at 88 k-points) on 16 vCPUs (AMD EPYC), summing to 91 s.", "Our DFT code, HSE06 single point with band energies (16 atoms, 40 k-points, bands at 9 k-points): 6.9 min on 32 vCPUs (AMD EPYC).", "Our DFT code, HSE06 single point (16 atoms, 40 k-points): 4.3 min on 32 vCPUs (AMD EPYC).", "Our DFT code, r²SCAN single point with band energies (16 atoms, 48 k-points, bands at 4 k-points): 25 s on 4 vCPUs (AMD EPYC).", "Our DFT code, r²SCAN DFPT permittivity and Born charges with their ground state (16 atoms, 24 k-points): 7.0 min on 16 vCPUs (AMD EPYC).", "Our DFT code, r²SCAN DFPT Γ-point phonons with their ground state (16 atoms, 24 k-points): 36 min on 16 vCPUs (AMD EPYC).", "pydefect, finite-size charge corrections, 15 runs: 2 to 4 s each on 4 vCPUs (AMD EPYC), summing to 42 s.", "Its runs, timed or not, include those on the perfect crystal, and the semilocal search for the defect's structures."]}}